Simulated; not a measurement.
{"formula": "K2MgGeSe4", "space_group": "I-42m", "property": "band gap", "method": {"name": "HSE06, without phonons or spin–orbit coupling, but for the values that name the coupling", "program": "dft", "known_error": "In our tests on 150 semiconductors to which it gave 1 to 4 eV, HSE06 missed the measured gap by 0.3 eV on average, and was up to about 1 eV too narrow in ionic ones."}, "notes": ["HSE06's band edges were sought on its k-mesh, at points where the ground state's bands lie at or near their edges, and where its own levels pointed to a narrower gap. So a place that symmetry doesn't fix is usually taken from those bands, and is only rough.", "In our tests on 16 gaps under 4 eV, HSE06 with the coupling was 0.2 eV narrower than measured on average, and it can be 1 eV narrower in an ionic crystal.", "Coordinates of k are in the reciprocal axes of the conventional cell."], "values": {"band_gap_eV": 2.91, "gap_type": "indirect", "valence_top_at": "near k = (0.19, 0.19, 0)", "conduction_bottom_at": "zone-boundary point k = (1, 0, 0)", "least_direct_gap_eV": 2.97, "least_direct_gap_at": "zone-boundary point k = (1, 0, 0)", "band_gap_with_spin_orbit_eV": 2.81}, "structure": {"cell": {"a": 7.973, "c": 6.638}, "sites": [["K", "4c", 0, 0.5, 0], ["Mg", "2a", 0, 0, 0], ["Ge", "2b", 0, 0, 0.5], ["Se", "8i", 0.1645, 0.1645, 0.2753]], "relaxed_in": "r²SCAN+rVV10", "starting_structure": "a calculated one, made by putting other elements into a structure from the Materials Project or the Crystallography Open Database and relaxing it with the learned potential PET-OMat"}, "ground_state": {"method": "r²SCAN+rVV10", "program": "dft", "energy_above_hull_meV_per_atom": 0, "band_gap_eV": 2.33, "magnetic_order": "none"}, "notes_on_the_results": {"notes": ["The gap with spin–orbit coupling is HSE06's, less the 0.10 eV that the coupling takes from the gap in r²SCAN on this structure."]}, "run_times": {"this_property": ["HSE06 single point with band energies (8 atoms, 45 k-points, bands at 5 k-points): 25 s on 16 vCPUs (AMD EPYC).", "r²SCAN single point, 2 runs (8 atoms): 8 s (45 k-points) and 14 s (192 k-points) on 4 vCPUs (Intel Xeon).", "r²SCAN single point with band energies, 2 runs (8 atoms, 45 k-points): 19 s (bands at 18 k-points) and 27 s (bands at 36 k-points) on 4 vCPUs (Intel Xeon).", "r²SCAN+SOC single point with band energies (8 atoms, 45 k-points, with a search for the band edges over many further k-points): 15 s on 16 vCPUs (AMD EPYC).", "Together these used 15 vCPU-minutes.", "Of these, the runs added for a study of the band edges with spin–orbit coupling (methods run: r²SCAN, r²SCAN+SOC) used 8.5 vCPU-minutes.", "A calculation may also rest on runs that weren't added for it."]}}